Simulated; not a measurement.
{"material": "4 layers of MoS₂, stacked as AbA BcB AbA BaB", "series": ["4 layers of MoS₂: the stacking changes"], "method": "Plane-wave PAW DFT in VASP, with static nuclei and a dipole correction, for a free-standing stack. It's relaxed in r²SCAN+rVV10 at 380 eV and 12×12 k-points, and again in each of rev-vdW-DF2, optB86b-vdW and LDA, on that method's own lattice. The lattice is the lone layer's. HSE06-D3(BJ) gives single points on the r²SCAN+rVV10 structures, at 350 eV and 6×6 k-points. Levels are generalised Kohn–Sham ones, on the mesh and the lines of symmetry, or for HSE06 on its mesh and at the main method's edges and valleys. Spin–orbit coupling is left out unless it's named, and starts with spin were tried in r²SCAN+rVV10. Each layer's type of structure is assumed, and it may never have been made in that form. The stacking is chosen, and keeps its threefold symmetry. It needn't be the lowest. The FFT grids are set by hand, so that compared runs share them, and VASP warns wherever one is under its accurate size.", "definitions": "A stacking's letters are its planes' sites from the bottom, with capitals for the anions and a space between layers. Two layers are parallel if the sites run the same way from the first plane of each to its second. The binding energy is against the layers alone on the same lattice, per area of one interface, and a spacing is between the facing planes of atoms. The potential's step is the electrostatic potential in the vacuum above less that below, and so is positive where the dipole points up. An electron's vacuum level is that much higher below than above. The polarisation is the dipole per area, which is ε₀ times the step. The moved electrons are those that cross the middle of a gap as the layers are put together.", "known_errors": ["Against measurements, r²SCAN+rVV10's mean absolute error, as a share of their mean, is 16% for the steps of BN's and four dichalcogenides' parallel stacks of 2 to 6 layers (chiefly Wang et al., arXiv:2108.07659, and Cao et al., arXiv:2407.20303; 14 values, mostly too low; 18% in changes between like cases, with 13 of 16 the right way; mark met); 0.3% for hexagonal layers' lattice constants, against their bulk crystals' (11 values, mostly too high; 2.2% in changes between like cases, with 53 of 53 the right way; mark met); 1.6% for the distances between layers' middles, against their bulk crystals' (13 values, mostly too high; 3.4% in changes between like cases, with 67 of 67 the right way; mark met). The marks are our own, and were set beforehand.", "r²SCAN+rVV10's steps are 10% off measured ones in bilayers and 20% in thicker stacks, for BN and dichalcogenides. It puts MoS₂'s above those of WS₂, MoSe₂ and WSe₂, where the one study of all four puts it lowest.", "The LDA has no long-range dispersion. Its binding energies in an early sample of bilayers differ from r²SCAN+rVV10's by 34% (144 cases, mostly below, and 50% at worst).", "Band edges and gaps weren't checked against measurements. These methods' gaps, HSE06's included, are usually under a free layer's quasiparticle gap."], "layers": [{"layer": "MoS₂", "structure": "trigonal prismatic (H)", "r²SCAN+rVV10": {"own_lattice_constant_A": 3.171, "strain_percent": 0.0, "size_of_its_own_step_V": 0.0}}], "each_layer_against_the_one_below": ["parallel", "parallel", "antiparallel"], "lattice_constant_A": {"r²SCAN+rVV10": 3.171, "rev-vdW-DF2": 3.163, "optB86b-vdW": 3.161, "LDA": 3.12}, "binding_energy_meV_per_A2": {"r²SCAN+rVV10": 22.12, "LDA": 12.73}, "spacings_from_the_bottom_A": {"r²SCAN+rVV10": [3.1, 3.092, 3.12], "rev-vdW-DF2": [3.018, 3.017, 3.041], "optB86b-vdW": [3.036, 3.035, 3.059], "LDA": [2.892, 2.897, 2.927]}, "potential's_step_mV": {"r²SCAN+rVV10": 0.9, "rev-vdW-DF2": 0.0, "optB86b-vdW": 0.0, "LDA": -1.0, "HSE06-D3(BJ)": 0.8}, "methods_agree_on_its_sign": "too small to tell", "polarisation_pC_per_m": {"r²SCAN+rVV10": 0.008, "rev-vdW-DF2": 0.0, "optB86b-vdW": 0.0, "LDA": -0.009, "HSE06-D3(BJ)": 0.007}, "rise_of_the_mean_potential_at_the_atoms_from_each_layer_to_the_next_mV": {"r²SCAN+rVV10": [-45.9, 54.1, -7.6], "rev-vdW-DF2": [-51.2, 60.0, -9.0], "rev-vdW-DF2 with spin–orbit coupling": [-51.2, 59.9, -8.9], "optB86b-vdW": [-48.7, 56.5, -7.9], "LDA": [-66.1, 78.2, -13.6], "HSE06": [-42.4, 49.7, -6.7]}, "electrons_moved_up_across_each_gap_1e12_per_cm2": {"r²SCAN+rVV10": [1.7, -1.78, 0.1]}, "gap_eV": {"r²SCAN+rVV10": 1.129, "rev-vdW-DF2": 0.975, "rev-vdW-DF2 with spin–orbit coupling": 0.956, "optB86b-vdW": 1.008, "LDA": 0.84, "HSE06": 1.539}, "valence_and_conduction_edges_against_the_vacuum_above_eV": {"r²SCAN+rVV10": [-5.515, -4.387], "rev-vdW-DF2": [-5.521, -4.546], "rev-vdW-DF2 with spin–orbit coupling": [-5.518, -4.562], "optB86b-vdW": [-5.496, -4.487], "LDA": [-5.402, -4.562], "HSE06": [-5.756, -4.216]}, "their_places": {"r²SCAN+rVV10": ["Γ, with 12%, 48%, 34% and 6% on the layers from the bottom", "K, with 0%, 0%, 100% and 0% on the layers from the bottom"], "rev-vdW-DF2 with spin–orbit coupling": ["Γ, with 13%, 49%, 33% and 6% on the layers from the bottom", "0.53 of the way from Γ to K, with 12%, 24%, 45% and 19% on the layers from the bottom"], "HSE06": ["Γ, with 12%, 47%, 34% and 6% on the layers from the bottom", "K, with 0%, 0%, 100% and 0% on the layers from the bottom"]}, "r²SCAN+rVV10_structure": {"cell_A": [[2.7463, -1.5856, 0.0], [2.7463, 1.5856, 0.0], [0.0, 0.0, 37.0]], "fractional_positions": {"S": "0.0000 0.0000 0.2058; 0.0000 0.0000 0.2901; 0.3333 0.3333 0.3738; 0.3333 0.3333 0.4581; 0.0000 0.0000 0.5416; 0.0000 0.0000 0.6259; 0.3333 0.3333 0.7102; 0.3333 0.3333 0.7945", "Mo": "0.3333 0.3333 0.2479; 0.6667 0.6667 0.4160; 0.3333 0.3333 0.5838; 0.0000 0.0000 0.7523"}}, "run_times": ["r²SCAN+rVV10 relaxation in VASP, 3 runs (3 atoms): 91 to 117 s each on 8 vCPUs (AMD EPYC).", "r²SCAN+rVV10 relaxation in VASP (12 atoms): 464 s on 16 vCPUs (AMD EPYC).", "r²SCAN+rVV10 single point and bands in VASP (12 atoms): 175 s on 32 vCPUs (AMD EPYC).", "rev-vdW-DF2 relaxation in VASP, 3 runs (3 to 12 atoms): 54 to 435 s each on 8 vCPUs (AMD EPYC).", "rev-vdW-DF2 single point and bands in VASP (12 atoms): 112 s on 16 vCPUs (Intel Xeon).", "rev-vdW-DF2 single point and bands with spin–orbit coupling in VASP (12 atoms): 819 s on 32 vCPUs (AMD EPYC).", "optB86b-vdW relaxation in VASP, 3 runs (3 to 12 atoms): 58 to 588 s each on 8 vCPUs (AMD EPYC).", "optB86b-vdW single point and bands in VASP (12 atoms): 162 s on 16 vCPUs (AMD EPYC).", "LDA relaxation in VASP, 3 runs (3 to 12 atoms): 29 to 572 s each on 8 vCPUs (AMD EPYC).", "LDA single point and bands in VASP (12 atoms): 110 s on 16 vCPUs (AMD EPYC).", "r²SCAN+rVV10 single points with spin in VASP (12 atoms): 1,404 s on 16 vCPUs (AMD EPYC).", "r²SCAN+rVV10 single points of the layers, together and alone, in VASP (12 atoms): 340 s on 16 vCPUs (AMD EPYC).", "HSE06-D3(BJ) single point in VASP (12 atoms): 1,372 s on 32 vCPUs (Intel Xeon)."]}